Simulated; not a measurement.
{"formula": "TiPd3", "space_group": "P6_3/mmc", "property": "relaxed structure and ground state", "method": {"name": "BLYP", "program": "dft", "in_general": "The crystal is relaxed with density functional theory in a plane-wave PAW code, using BLYP, a GGA functional, with spin. DFT starts from a learned potential's guess (PET-MAD or PET-OMat) where that lies near the starting structure, and from the starting structure too where the guess goes far. A few collinear magnetic orders are tried wherever a moment survives, and the relaxation keeps the starting symmetry unless such an order lowers it. All this is at 0 K, for perfectly ordered crystals, without zero-point energy, spin–orbit coupling, a Hubbard U or long-range dispersion forces."}, "values": {"volume_Å3_per_atom": 15.91, "density_g_per_cm3": 9.58, "formation_energy_eV_per_atom": -0.624, "band_gap_eV": 0.0, "magnetic_order": "none"}, "structure": {"cell": {"a": 5.645, "c": 9.224}, "sites": [["Ti", "2a", 0, 0, 0], ["Ti", "2c", "1/3", "2/3", 0.25], ["Pd", "6g", 0.5, 0, 0], ["Pd", "6h", 0.8344, 0.6688, 0.25]], "relaxed_in": "BLYP", "starting_structure": "a calculated one from the Materials Project", "before_relaxation": {"space_group": "P6_3/mmc", "cell": {"a": 5.514, "c": 8.99}, "sites": [["Ti", "2a", 0, 0, 0], ["Ti", "2c", "1/3", "2/3", 0.25], ["Pd", "6g", 0.5, 0, 0], ["Pd", "6h", 0.8335, 0.667, 0.25]]}}, "notes_on_the_results": {"notes": ["Relaxed TiPd₃: space group P6_3/mmc, 16 atoms in the primitive cell, 15.91 Å³ per atom, 9.58 g/cm³", "Neighbours: Ti1 has 12 Pd at 2.82 Å [cuboctahedron]. Ti2 has 12 Pd at 2.82 Å [anticuboctahedron]. Pd1 has 4 Ti at 2.82 Å and 8 Pd (4 at 2.82 and 4 at 2.83 Å) [cuboctahedron]. Pd2 has 8 Pd (2 at 2.80, 4 at 2.83 and 2 at 2.84 Å) and 4 Ti at 2.82 Å [anticuboctahedron]. The shortest Ti–Ti distance is 3.99 Å.", "Formation energy: −0.624 eV per atom, from hcp Ti (space group P6_3/mmc) and fcc Pd (space group Fm-3m, ferromagnetic in BLYP, unlike the real metal).", "Magnetism: no moments. No lower state came from starting with parallel spins.", "Band gap (BLYP): none, so it is a metal. The density of states at the Fermi level, averaged over about 0.1 eV, is 0.42 per eV per atom."]}, "run_times": {"this_calculation": ["BLYP single point, 5 runs (16 atoms): from 6 s (196 k-points, light settings) to 15 s (486 k-points) on 4 vCPUs (AMD EPYC), summing to 55 s.", "BLYP relaxation (16 atoms, 245 k-points, 6 steps): 14 s on 16 vCPUs (Intel Xeon).", "BLYP single point with band energies (16 atoms, 245 k-points, bands at 90 k-points): 34 s on 16 vCPUs (Intel Xeon).", "Together these used 16 vCPU-minutes."]}}